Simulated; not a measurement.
{"step": "MoF5* → MoF4* + F*", "covered_by": "Zn*, 16 in the cell, or 14.3 a nm²", "face": "Mo(110)", "about": "Part of a network of reactions for the thermal atomic layer deposition of Mo on itself. The slab was cut from the crystal at rev-vdW-DF2's lattice (a = 3.149 Å), and is 6.7 Å thick, with its lowest 50% of atoms held. In rev-vdW-DF2's tests of this slab with Cl, CO and an adatom, a finer k-mesh than the energies' moved an energy of adsorption by up to 0.03 eV (1.5%), a wider cell (where the site was the same) by 0.02 eV (0.8%), and more held layers by 0.02 eV (0.9%), where the percentages are of those energies' mean size. ", "method": "Plane-wave PAW DFT in our DFT code. rev-vdW-DF2 made the structures and vibrations, from starts that learned potentials proposed, and r²SCAN+rVV10, optB88-vdW and RPBE are single points on those structures. optB88-vdW is close kin to rev-vdW-DF2, so their agreement shows little. RPBE has no dispersion, so it binds large fragments too weakly, to the slab and to each other. A star marks what is adsorbed. Energies are electronic, with no zero-point energy unless they say so. PET-MAD ran with D3 dispersion. The slab is Mo64, with its lowest 32 atoms held, in a cell of 1.12 nm² by 25 Å, with a dipole correction. Its k-mesh is 2×2 shifted for structures and 3×3 for energies, which are extrapolated from a Gaussian smearing of 0.2 eV. Each energy had a search for lower electronic states. rev-vdW-DF2's also tested for a magnet, and the other methods have spin only where it found one. In a bond or a structure the slab's atoms are marked (s) and the layer's (l), and z is from the slab's highest atom under the layer alone. Atoms count as bonded within 1.22 times the sum of their covalent radii plus 0.1 Å, and hollows of different stacking aren't told apart. Wavenumbers are with the slab held still, so by the reduced mass the stretch of a bond to one of its atoms is too low, by up to about half where that atom is much the lighter. The layer is held still too, so the stretch of a heavy atom's bond to one of its light atoms can be several times too low. The layer serves as the surface. Its atoms stay near their places in the lowest arrangement found in which all touch the slab, and none of the slab's moves by over about 1.8 Å. Each energy is taken against that layer alone. Whatever the equation names is added to the whole layer. Whether such a layer would form, or last at a process's temperature, isn't tested here. Each reactant and product is at its lowest found, in a cell of its own with the whole layer.", "the_layer_alone_in_rev-vdW-DF2": {"copies_by_their_bonds": {"Zn to 4 Mo": 16}, "contacts_of_bonding_length_between_copies": {"Zn–Zn": 32}}, "search": "The learned potential PET-MAD began 18 scans and 40 guesses with the bonds half made, and refined the lowest. DFT tried 3 of its lowest paths, and a lower one may exist. Moves between sites are taken to be faster than the step.", "known_errors": ["Against 15 barriers of small molecules on Ru, Rh, Ir and NiAl, derived from measurements (three are those of functionals that match molecular beams, one of them RPBE), the mean absolute error was 0.41 eV (46% of the mean size) in rev-vdW-DF2, 0.50 (55%) in r²SCAN+rVV10, 0.35 (39%) in optB88-vdW and 0.16 (18%) in RPBE. On average rev-vdW-DF2 put the 7 from the gas 0.56 eV (77%) too low, the 5 splittings on the surface 0.29 eV (31%) too low and the 3 recombinations 0.28 eV (22%) too high. In rev-vdW-DF2, 29 differences between them of over 0.2 eV (0.87 on average) were 58% off, and 86% had the right sign. So rev-vdW-DF2 missed our pass mark (0.2 eV and 25%, with differences under 50% off and 85% right in sign). RPBE met it. Trends between faces are barely tested. No measured case had a halogen, a precursor or a large ligand, or was on Mo or a silicide.", "In all 26 whole reactions that were checked against tabulated enthalpies (of metal halides, carbonyls and RuO₄), all four methods put the way from the gaseous precursor to the film too far uphill, by a mean 1.6 to 1.9 eV a molecule (47% to 57% of the mean size). Their spread doesn't show this error, and how it's shared among the steps is unknown.", "That check is of clean faces. Among spectators only two values were checked, water's binding among O on Ru and CO's barrier to burning among O on Rh (with 0.44 of a layer, against the measured 0.5), and the mean absolute error was 0.18 eV (20% of the mean size) in rev-vdW-DF2, 0.33 (37%) in r²SCAN+rVV10, 0.18 (21%) in optB88-vdW and 0.27 (30%) in RPBE. These are too few for a pass.", "A lower arrangement may exist. A fragment that is no step's reactant has seldom had such a start.", "Of 161 random states and tops on covered faces, a search twice as long from another seed found one lower by over 0.1 eV for 29 (18%), by 1.12 eV at most, and only a higher one for 25. It found one for 1 of the 2 that had none.", "In 14 random cases with no spin in the narrower cells, VASP's r²SCAN+rVV10 gave the saddles' heights over their two ends within 0.008 eV of this program's on average (1.0% of their mean size), and 0.04 eV at worst."], "outcome": "The top is a saddle that was converged on DFT's forces, with a negative curvature along its mode. DFT relaxations from its two sides gave the structures before and after it. Those could stop at 0.05 eV/Å, so either may be a shelf and no true minimum.", "top_above_the_reactants_eV": {"covered": {"rev-vdW-DF2": 0.29, "r²SCAN+rVV10": 0.47, "optB88-vdW": 0.28, "RPBE": 0.04, "range": "0.43 eV, 159% of their mean size (0.19 eV without RPBE)"}, "clean": {"rev-vdW-DF2": 0.09, "r²SCAN+rVV10": 0.08, "optB88-vdW": 0.09, "RPBE": 0.13}}, "top_above_the_free_molecule_eV": {"covered": {"rev-vdW-DF2": -0.93, "r²SCAN+rVV10": -1.51, "optB88-vdW": -1.13, "RPBE": 0.06, "range": "1.57 eV, 173% of their mean size (0.58 eV without RPBE)", "signs": "differ, but only by RPBE's"}, "clean": {"rev-vdW-DF2": -3.91, "r²SCAN+rVV10": -4.44, "optB88-vdW": -3.99, "RPBE": -2.49}}, "rise_of_the_top_from_the_clean_face_eV": {"rev-vdW-DF2": 2.98, "r²SCAN+rVV10": 2.93, "optB88-vdW": 2.86, "RPBE": 2.55, "range": "0.43 eV, 15% of their mean size (0.12 eV without RPBE)", "signs": "agree"}, "rates": {"about": "By transition-state theory, at kT/h over the highest in free energy of the top and the two sides, with no tunnelling, diffusion or count of equivalent paths. Where two fragments meet, a constant is per site, and is to be multiplied by both coverages. The adsorbate's atoms vibrate harmonically on a rigid slab, with imaginary modes and those under 50 cm⁻¹ raised to that, which understates the entropy of what is loosely bound. They leave out the layer's own vibrations and the entropy of its arrangements. The products apart have no energy here, so no rise to them is counted.", "°C": [200, 300, 400], "forward": {"rev-vdW-DF2_zero_point_change_to_the_top_eV": -0.02, "rev-vdW-DF2_prefactor_over_the_top_at_300_°C_per_s": "2.6e+13", "log10_rate_constant_per_s": {"rev-vdW-DF2": [10.5, 11.0, 11.4], "r²SCAN+rVV10": [8.6, 9.5, 10.1], "optB88-vdW": [10.6, 11.1, 11.5], "RPBE": [13.0, 13.1, 13.1], "range": [4.4, 3.6, 3.0], "range_without_RPBE": [2.0, 1.6, 1.4]}}, "from_the_gas": {"about": "Of an ideal gas that is trapped at every collision, and then either leaves or takes this step, on 15 sites a nm².", "collisions_per_site_and_s_at_10_Pa": [5800.0, 5300.0, 4900.0], "log10_chance_per_collision": {"rev-vdW-DF2": [0.0, 0.0, 0.0], "r²SCAN+rVV10": [0.0, 0.0, 0.0], "optB88-vdW": [0.0, 0.0, 0.0], "RPBE": [-5.9, -5.6, -5.4], "range": [5.9, 5.6, 5.4], "range_without_RPBE": [0.0, 0.0, 0.0]}}}, "in_rev-vdW-DF2": {"apart": {"MoF5*": "Mo to 2 Zn; F to 1 Zn (×4)"}, "along_the_path": {"before": {"eV_against_the_top_on_the_structures_mesh": -0.01, "parting_Mo1–F2_Å": 2.29, "bonded": "Mo to 2 Zn; F to 2 Zn; F to 1 Zn"}, "top": {"eV_against_the_top_on_the_structures_mesh": 0.0, "parting_Mo1–F2_Å": 2.62, "bonded": "Mo to 2 Zn; F to 2 Zn; F to 1 Zn"}, "after": {"eV_against_the_top_on_the_structures_mesh": -0.29, "parting_Mo1–F2_Å": 4.06, "bonded": "Mo to 1 Zn; F to 2 Zn; F to 1 Zn (×2)"}}, "at_the_top": {"bonds_to_the_slab_Å": {"Mo1–Zn(l)": [2.68, 2.92], "F2–Zn(l)": [2.04, 2.11], "F4–Zn(l)": [2.0]}, "own_bonds_Å": {"Mo1–F3": 1.88, "Mo1–F4": 2.13, "Mo1–F5": 1.87, "Mo1–F6": 1.87}, "bader_charge_e": -1.32, "bader_charges_e": {"Mo1": 1.96, "F2": -0.74, "F3": -0.61, "F4": -0.73, "F5": -0.6, "F6": -0.6}, "work_function_eV": {"the_layer_alone": 4.59, "with_it": 5.44}, "moment_of_the_cell_μB": 1.67, "wavenumbers_cm-1": "62i 39 49 63 80 88 106 164 179 192 239 261 289 319 355 586 613 652", "structure_Å": "Mo1 0.00 0.00 4.63; F2 2.42 -0.19 3.67; F3 1.06 1.40 5.30; F4 -1.57 -1.33 4.07; F5 0.74 -1.64 5.14; F6 -1.52 0.90 5.23; Zn(l) 0.49 -1.44 2.14; Zn(l) -0.29 1.12 2.22; Zn(l) 2.44 1.25 2.22; Zn(l) 3.26 -1.50 2.24; Zn(l) -2.28 -1.49 2.22"}}, "doubts": ["Some of these results are doubtful; see the notes after them."], "notes_on_the_results": {"doubts": ["In rev-vdW-DF2 4 of 5 starts of MoF5* on the clean face didn't stay as they were. The lowest of those became MoF4* + F*, 0.76 eV below the given state, which may be short-lived.", "On PET-MAD 55 of 64 starts of MoF5* on the clean face broke up, so it may split as it lands. Its state is only the lowest that stayed whole."]}, "run_times": ["a search for a fragment's layers with the learned potential PET-MAD (89 atoms): 1,170 s on 16 vCPUs (AMD EPYC).", "anneals by molecular dynamics, and relaxations with a learned potential, and not DFT (80 atoms): 114 s on one shared H100.", "relaxations with a learned potential, and not DFT (80 atoms): 1 s on one shared H100.", "rev-vdW-DF2 relaxation of a slab in our DFT code (80 atoms): 41 s on 16 vCPUs (AMD EPYC).", "rev-vdW-DF2 single point on a slab in our DFT code, with a search for lower electronic states, 4 runs (80 to 86 atoms): 25 to 1,017 s each on 16 vCPUs (AMD EPYC, Intel Xeon).", "a search for a fragment's poses with the learned potential PET-MAD (86 atoms): 855 s on 16 vCPUs (AMD EPYC).", "a search for a step's saddles with the learned potential PET-MAD (86 atoms): 734 s on 16 vCPUs (Intel Xeon).", "rev-vdW-DF2 search for a saddle and its ends in our DFT code, with the learned potential PET-MAD choosing the steps (86 atoms): 2,182 s on 16 vCPUs (AMD EPYC).", "r²SCAN+rVV10 single point on a slab in our DFT code, with a search for lower electronic states, 2 runs (80 to 86 atoms): 216 to 685 s each on 16 vCPUs (AMD EPYC).", "optB88-vdW single point on a slab in our DFT code, with a search for lower electronic states, 2 runs (80 to 86 atoms): 76 to 763 s each on 16 vCPUs (AMD EPYC, Intel Xeon).", "RPBE single point on a slab in our DFT code, with a search for lower electronic states, 2 runs (80 to 86 atoms): 56 to 420 s each on 16 vCPUs (AMD EPYC, Intel Xeon).", "rev-vdW-DF2 force constants of an adsorbate by finite differences in our DFT code (86 atoms): 1,634 s on 16 vCPUs (AMD EPYC)."]}